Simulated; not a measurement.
{"formula": "Tl3Y3PaS8", "space_group": "R-3m", "property": "altermagnetism and spin splitting", "method": {"name": "r²SCAN+rVV10", "program": "dft", "known_error": "Its classing of a given order agreed with a second analysis for all 137 antiferromagnets in our tests, so it is as sure as the calculated order and structure."}, "notes": ["These values belong to the calculated collinear order, which may well not be the real one, and another order would have others.", "The values leave out spin–orbit coupling.", "The remaining notes are on the crystal's structure and ground state.", "Few compounds of Pa have been made, so a missing competing phase is likelier than usual.", "A partly filled 5f shell has several states in r²SCAN, and a calculation can end in one that is up to 0.1 eV per atom above the lowest, with another gap and another ranking of the magnetic orders.", "The moments on protactinium are the spins alone, without the orbital moment, which opposes the spin and is usually as large or larger. The real moments on protactinium, and their order, may be quite different, or they may vanish.", "r²SCAN puts the filled 5f levels of protactinium too high and the empty ones too low, so the real gap may be much wider than r²SCAN's.", "The ground state's band edges weren't searched for again with spin–orbit coupling, so its gap with that may be too wide. The ground state's two gaps alone don't show whether spin–orbit coupling has inverted the bands.", "With spin–orbit coupling a gap in r²SCAN+rVV10 is usually too narrow, unless the bands are inverted, so it needn't be nearer the real one than the gap without.", "r²SCAN+rVV10 can choose the wrong magnetic order, or give one to a crystal that really has none."], "caution": "The crystal's structure or ground state is in some doubt; see the notes after the results.", "structure": {"cell": {"a": 8.011, "c": 22.397}, "sites": [["Tl", "9d", 0.5, 0, 0.5], ["Y", "9e", 0.5, 0, 0], ["Pa", "3a", 0, 0, 0], ["S", "6c", 0, 0, 0.2673], ["S", "18h", 0.1659, 0.8341, 0.0661]], "relaxed_in": "r²SCAN+rVV10", "starting_structure": "a calculated one from the Alexandria database"}, "values": {"is_altermagnet": false, "largest_spin_moment_within_a_sphere_μB": 0.89}, "ground_state": {"method": "r²SCAN+rVV10", "program": "dft", "energy_above_hull_meV_per_atom": 30, "magnetic_order": "antiferromagnetic", "kind_of_order_is_decided_in_this_method": false}, "notes_on_the_results": {"notes": ["In the calculated order, spins are opposed in 2/3 of the Pa–Pa pairs at 8.01 Å and in 2/3 at 8.78 Å. The real crystal's pattern can be another.", "It isn't an altermagnet, since a translation takes one spin's atoms to the other's, which makes the two spins' bands the same at every k-point. None of the orders that were searched is one.", "The remaining notes are on the crystal's structure and ground state.", "The magnetic order is undecided, since the lowest states are too close to rank with confidence. The spins lie 8.0 Å or more apart and hardly couple, so they would be paramagnetic at all but the lowest temperatures.", "The gap depends on the order: in r²SCAN+rVV10 and on the same k-points, another state, with a net moment of 1.0 μB per formula unit, has a gap that is 0.06 eV narrower."]}}